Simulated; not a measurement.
{"formula": "NaY(CO3)2", "space_group": "C2/c", "property": "electric field gradients and quadrupole couplings", "method": {"name": "r²SCAN", "program": "dft", "known_error": "In our tests on 74 crystals, 83 quadrupole couplings of various elements lay typically 10% from the measured ones, and within 25% four times in five, though small ones can be far off."}, "notes": ["The gradients are for atoms at rest. Vzz is the tensor's principal value of largest size. A coupling is the size of eQVzz/h, for the isotope's tabulated quadrupole moment Q (Stone, IAEA, INDC(NDS)-0833, 2021). A site's number counts its element's sites in the structure's order.", "The remaining notes are on the crystal's structure and ground state.", "The gap in r²SCAN is typically 20 to 30% too narrow, by our tests."], "caution": "Some of these results are doubtful; see the notes after them.", "structure": {"cell": {"a": 7.419, "b": 10.017, "c": 6.859, "beta": 106.3}, "sites": [["Na", "4e", 0, 0.101, 0.25], ["Y", "4e", 0, 0.5795, 0.25], ["C", "8f", 0.2304, 0.3553, 0.2443], ["O", "8f", 0.0859, 0.3881, 0.0934], ["O", "8f", 0.1991, 0.0524, 0.6291], ["O", "8f", 0.2142, 0.2651, 0.7383]], "relaxed_in": "r²SCAN", "starting_structure": "a calculated one from the Alexandria database"}, "values": {"sites": {"Na": {"Vzz_1e21_V_per_m2": -0.74, "asymmetry": 0.31, "Vzz_axis": "at 42° to its shortest bond (to O)", "isotope": "23Na", "quadrupole_coupling_size_MHz": 1.85, "highest_NQR_line_MHz": 0.94}, "Y": {"Vzz_1e21_V_per_m2": 5.08, "asymmetry": 0.04}, "C": {"Vzz_1e21_V_per_m2": 3.03, "asymmetry": 0.29}, "O1": {"Vzz_1e21_V_per_m2": 12.3, "asymmetry": 0.7, "isotope": "17O", "quadrupole_coupling_size_MHz": 7.62, "highest_NQR_line_MHz": 2.12}, "O2": {"Vzz_1e21_V_per_m2": -11.3, "asymmetry": 0.97, "isotope": "17O", "quadrupole_coupling_size_MHz": 7.0, "highest_NQR_line_MHz": 1.86}, "O3": {"Vzz_1e21_V_per_m2": -12.7, "asymmetry": 0.93, "isotope": "17O", "quadrupole_coupling_size_MHz": 7.89, "highest_NQR_line_MHz": 2.11}}}, "ground_state": {"method": "r²SCAN", "program": "dft", "energy_above_hull_meV_per_atom": 8, "magnetic_order": "none"}, "notes_on_the_results": {"notes": ["Where the asymmetry is near 1, Vzz's sign and axis say little."]}, "run_times": {"this_property": ["r²SCAN single point with electric field gradients (20 atoms, 180 k-points): 8 s on 16 vCPUs (AMD EPYC)."]}}